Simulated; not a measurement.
{"film": "amorphous InGaZnO₄ (cooled at 3 K/ps)", "defect": "one H in an oxygen vacancy", "method": "Plane-wave PAW DFT in VASP 6.6.1, with the potentials In_d, Ga_d_GW, Zn, O and H, at 450 eV, in a periodic amorphous cell of about 72 metal atoms, made self-consistent at the one k-point (¼, ¼, ¼). Each run begins with a rough one in PBEsol, which in a charged cell gives a BRMIX warning, as it starts from neutral atoms. Every run is a single point at a structure that r²SCAN relaxed in our DFT code, in a cell that a learned potential had quenched. A defect's structure is a minimum from a search about one site. It needn't be the lowest there, nor its charge the stable one. The cell has one defect for about 100 O, and a uniform background cancels any charge. Its O are matched to the perfect film's by the least movement, which also names any vacant site, and a distance from the defect is from the nearest of that site and its H. r²SCAN and LAK are meta-GGAs, and HSE06 is a screened hybrid. A quadrupole coupling, as NMR sees it, is C_Q = eQV_zz/h, where V_zz is the largest principal value in size of the electric field gradient at the nucleus, with the atoms at rest and no spin. η is that tensor's asymmetry, from 0 to 1, and near 1 the sign of C_Q means little. Q is 2.85783 for ²H, −25.58 for ¹⁷O, 772 for ¹¹⁵In, 107 for ⁷¹Ga and 122 for ⁶⁷Zn, in mb (Pyykkö, Mol. Phys. 116, 1328, 2018), the last good to 8%. The cores are frozen, so their polarisation is left out. The atoms described are any H, any hydroxyl's O, the nearest metal to any H on metal and, where electrons are trapped, the nearby metal or pair of metals whose spheres gain most s electrons in r²SCAN. Beside an H, those must also match the metals that hold the electrons in our DFT code. If that leaves no O or no metal, the most changed one is added, which is that within 4 Å whose 1s level the defect moves most, up or down. In, Ga and Zn count as bonded to O within 2.65, 2.35 and 2.5 Å, and to H within 2.45, 2.2 and 2.25, and H to O within 1.3.", "film's_making": "The film is modelled by 8 cubic, periodic and stoichiometric cells of 168 atoms, with no surface and no hydrogen of their own. A learned potential cooled each from a melt, at 3 K/ps from 1,900 to 700 K, at no pressure. r²SCAN relaxed the cells to zero pressure, though a cube keeps a shear stress of about 1 GPa, and aged them: it put a vacancy (neutral, and +2) or a proton at each O, or a hydride beside each metal atom, relaxed, undid that and relaxed again, and kept any form that was over 0.04 eV lower with no O–O or metal–metal bond. A wider search can still find lower ones. A sputtered or ALD film isn't made so, and its structure may differ.", "known_errors": "Against PySCF's r²SCAN with all electrons in 11 small molecules, the gradients at In, Ga and Zn were on average 10 to 12% too small with the usual potentials, and 2 to 4% with semicore ones, which free the next s and p shells. With either they were about 4% too small at O, and 3% too large at H. In four cells of amorphous InGaZnO₄, semicore potentials raised In's by 10%, Ga's by 9% and Zn's by 4%. No value here is corrected for that. In five defects' cells with the usual potentials, a cutoff of 600 eV or four k-points moved an element's in r²SCAN by under 1% on average. No larger cell was tried, and no second code has repeated a film.", "lab_check": "Against seven measured couplings of Zn, Ga and O in crystalline oxides and hydroxides, r²SCAN's median miss was 20%, which misses our bar of 15%, LAK's 20% and HSE06's 18%. r²SCAN's were 20 to 26% too small at three Ga, 43% at the one Zn, and up to 17% too large at three O. With semicore potentials, which we tried afterwards, its median miss was 18%. We found none at In or H, or in a film.", "series": "Quadrupole couplings: single H atoms in oxygen vacancies in amorphous InGaZnO₄ (cooled at 3 K/ps)", "cell": {"name": "cell 5, site 91", "atoms_with_no_defect": "In24 Ga24 Zn24 O96", "side_Å": 12.88, "film's_density_g/cm³": 5.88}, "charge": "+1", "hydrogen_is": "H on metal", "metals_about_the_vacant_site_in_the_perfect_film": "InGaZn", "atoms_within_4_Å_of_the_defect_or_described_below,_by_their_numbers_in_this_cell,_xyz_in_Å": "the vacant site: -1.06 -0.05 -0.44; H 167: 0.00 0.00 0.00; O 141: -2.44 0.56 -1.08; Zn 49: -0.34 0.96 1.34; In 12: -0.52 1.28 -1.44; Ga 33: -2.92 -0.99 -0.27; Zn 57: -0.16 -1.82 1.50; O 159: -1.97 -2.49 0.21; O 105: 1.01 0.09 -2.53; O 145: -1.69 2.29 0.80; Ga 42: 0.99 -1.68 -1.97; O 123: -1.09 -0.35 2.55; O 139: 1.37 1.77 1.76; O 84: 2.81 -0.31 -0.51; O 82: 0.69 -2.85 -0.55; O 147: -0.72 -2.10 -2.66; O 138: 1.37 2.48 -1.21; Zn 53: -3.57 1.65 0.45; O 72: 1.75 -1.87 1.88; O 166: -3.87 -0.29 1.20; Ga 43: 2.90 1.37 -1.22; O 104: -0.98 2.33 -3.19; O 125: -4.34 -1.39 -1.43; Ga 37: -1.43 -1.27 -4.11; In 23: 3.57 -0.65 1.43; In 11: -1.14 -3.81 -1.46", "nuclei": [{"nucleus": "²H of atom 167", "is": "an H on metal", "neighbours_(and_how_many_O_each_metal_has)": "Zn at 1.69 Å (3 O), In at 2.00 Å (4 O); nearest O at 2.72 and 2.73 Å", "C_Q_MHz": {"r²SCAN": -0.035, "LAK": -0.037, "HSE06": -0.037}, "η": {"r²SCAN": 0.94, "LAK": 0.93, "HSE06": 0.91}}, {"nucleus": "¹⁷O of atom 145", "is": "the most changed O within 4 Å", "neighbours_(and_how_many_O_each_metal_has)": "Ga at 1.82 Å (4 O), Zn at 1.97 Å (3 O), Zn at 2.02 Å (5 O)", "from_the_defect_Å": 2.73, "in_the_perfect_film": "Ga at 1.84 Å (4 O), Zn at 2.02 Å (4 O), In at 2.18 Å (5 O), Zn at 2.20 Å (5 O)", "moved_from_there_Å": 0.09, "in_the_perfect_film_in_r²SCAN": {"C_Q_MHz": -2.14, "η": 0.19}, "C_Q_MHz": {"r²SCAN": 3.5, "LAK": 3.18, "HSE06": 3.66}, "η": {"r²SCAN": 0.16, "LAK": 0.14, "HSE06": 0.19}}, {"nucleus": "⁶⁷Zn of atom 49", "is": "the nearest metal to an H on metal", "neighbours": "O at 1.93, 1.94 and 1.97 Å; H at 1.69 Å; nearest metal Zn at 2.79 Å", "from_the_defect_Å": 1.69, "in_the_perfect_film": "O at 1.92, 1.93, 2.02 and 2.06 Å; nearest metal Zn at 2.85 Å", "moved_from_there_Å": 0.16, "in_the_perfect_film_in_r²SCAN": {"C_Q_MHz": 24.7, "η": 0.35}, "C_Q_MHz": {"r²SCAN": -9.8, "LAK": -9.7, "HSE06": -9.7}, "η": {"r²SCAN": 0.95, "LAK": 0.89, "HSE06": 0.93}}], "other_atoms_within_4_Å": {"columns": "the atom (and its neighbours), its distance from the defect in Å, C_Q in MHz in the perfect film in r²SCAN, the same here in r²SCAN, LAK and HSE06, and η here in r²SCAN", "rows": ["O 141 (InGaZn, was InZn3) 1.64 2.56 5.07 4.85 5.17 0.72", "In 12 (4 O and 1 H, was 5 O) 1.74 -299 351 347 369 0.24", "Ga 33 (4 O) 2.10 12.3 -16.4 -16.4 -17.2 0.19", "Zn 57 (5 O) 2.36 -15.4 -15.4 -15.8 -15.7 0.76", "O 159 (InGa2Zn) 2.69 -3.90 -4.53 -4.32 -4.68 0.17", "O 105 (InGaZn, was Ga2Zn) 2.72 -4.55 5.32 5.11 5.45 0.24", "Ga 42 (4 O) 2.77 27.4 29.8 29.9 30.7 0.73", "O 123 (InZn3) 2.80 -2.96 -2.95 -2.77 -3.14 0.50", "O 139 (InGaZn) 2.85 3.71 3.17 2.94 3.29 0.56", "O 84 (InGa2) 2.87 3.13 3.69 3.48 3.83 0.41", "O 82 (In2GaZn) 2.98 3.03 3.53 3.32 3.73 0.75", "O 147 (InGa2) 3.04 5.17 4.63 4.31 4.86 0.68", "O 138 (In2GaZn) 3.08 2.42 -1.91 -1.91 -1.96 0.79", "Zn 53 (5 O) 3.16 -17.9 21.7 22.3 21.8 0.44", "O 72 (In3Zn) 3.18 -1.84 -1.65 -1.55 -1.68 0.61", "O 166 (In2GaZn) 3.27 -2.16 -3.14 -2.89 -3.34 0.26", "Ga 43 (4 O, was 5 O) 3.43 11.0 -10.8 -10.7 -11.1 0.29", "O 104 (InGaZn) 3.63 4.63 4.97 4.75 5.14 0.23", "O 125 (InGaZn2) 3.69 -2.34 -1.72 1.65 1.79 0.98", "Ga 37 (4 O) 3.88 -17.2 -18.3 -18.3 -19.2 0.09", "In 23 (5 O) 3.90 411 381 375 400 0.60", "In 11 (6 O) 3.90 173 162 160 171 0.56"]}, "run_times": ["r²SCAN ground state, with core levels and field gradients, in VASP, 2 runs (168 atoms): 673 to 863 s each on 16 vCPUs (AMD EPYC).", "LAK ground state, with core levels and field gradients, in VASP (168 atoms): 604 s on 16 vCPUs (Intel Xeon).", "HSE06 ground state, with core levels and field gradients, in VASP (168 atoms): 4,016 s on 16 vCPUs (AMD EPYC)."]}